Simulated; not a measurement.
{"formula": "Cu2Al2Te3Se", "space_group": "C2", "property": "pair of antisites", "of": {"defect": "Al and Cu on each other's sites", "charge": 0}, "method": {"name": "r²SCAN+rVV10 supercell, relaxed in a fixed cell", "program": "dft", "known_error": "It wasn't checked against measurement; in our tests larger cells changed it by up to 0.52 eV, and may change it by more where the two atoms aren't neighbours or leave their sites."}, "notes": ["Two nearby atoms of unlike elements, from among Al, Cu and Te, were exchanged in a supercell of 64 atoms that repeats every 11.8 Å, and all atoms were relaxed in the fixed cell.", "Only the neutral defect was calculated, though in a crystal with a gap a charged one may cost less.", "An element's sites are numbered in the order in which the structure lists them.", "The values leave out spin–orbit coupling.", "The remaining notes are on the crystal's structure and ground state.", "r²SCAN+rVV10 puts Cu's and Ag's filled d levels too high, so such a compound's gap is typically 0.6 to 1.1 eV too narrow, and can close."], "values": {"energy_to_exchange_two_nearby_atoms_eV": 0.99}, "structure": {"cell": {"a": 13.076, "b": 5.901, "c": 5.909, "beta": 116.39}, "sites": [["Cu", "4c", 0.1195, 0, 0.8569], ["Al", "4c", 0.1204, 0.474, 0.3827], ["Te", "2a", 0, 0.7421, 0], ["Te", "4c", 0.2498, 0.7359, 0.7594], ["Se", "2b", 0, 0.236, 0.5]], "relaxed_in": "r²SCAN+rVV10", "starting_structure": "a calculated one from the Open Quantum Materials Database"}, "ground_state": {"method": "r²SCAN+rVV10", "program": "dft", "energy_above_hull_meV_per_atom": 13, "magnetic_order": "none"}, "notes_on_the_results": {"notes": ["The cheapest pair that stays exchanged is Al–Cu (3.96 Å), whose exchange takes 0.99 eV.", "The mean distance to the atoms that were nearest to each site goes from 2.57 to 2.52 Å with Cu on Al's site (3 Te and 1 Se) and from 2.53 to 2.59 Å with Al on Cu's site (3 Te and 1 Se, which end at 2.39 to 2.67 Å).", "The crystal's gap in r²SCAN+rVV10 is 1.41 eV, and the swap leaves no level deep in it, and no free electrons or holes.", "A learned potential (PET-OMat) gave DFT its first guesses, and found no other low minimum by pushing the atoms around this pair, leaving aside any in which it goes back. Also relaxed: Al–Cu (4.23 Å), 0.02 eV higher; Al–Cu (4.27 Å), 0.02 eV higher; Al–Cu (4.18 Å), 0.03 eV higher; Al–Cu (4.39 Å), 0.05 eV higher; Cu–Te2 (4.83 Å) from its first guess, 3.52 eV higher; Cu–Te2 (4.86 Å), 3.54 eV higher; Cu–Te2 (4.81 Å), 3.66 eV higher; Cu–Te2 (4.83 Å) from a pushed guess, 3.67 eV higher; Cu–Te2 (4.79 Å), 3.74 eV higher; Cu–Te1 (4.85 Å), 3.88 eV higher; Cu–Te2 (5.07 Å), 4.24 eV higher; Cu–Te2 (5.00 Å), 4.52 eV higher; and 3 more. Cu–Te2 (2.56 Å), Cu–Te1 (2.58 Å), Al–Te2 (2.61 Å), Al–Te1 (2.63 Å), Cu–Te1 (4.83 Å) and Al–Te2 (4.81 Å) don't count, since on relaxing one of the two atoms goes back to its own site. Further pairs were relaxed only with that potential, which puts Al–Te2 (5.01 Å), Al–Te2 (4.84 Å), Al–Te1 (4.87 Å) and Al–Te1 (4.84 Å) higher, though it can misrank them, but can't rule out Cu–Te1 (4.88 Å)."]}, "run_times": {"this_property": ["The learned potential PET-OMat, relaxations of a supercell with an antisite pair, 2 runs (64 atoms): 31 s (9 defect positions) and 2.5 min (17 defect positions) on 16 vCPUs.", "r²SCAN+rVV10 relaxation in a fixed cell, 25 runs (64 atoms, 5 k-points): from 36 s (4 steps) to 13 min (33 steps) on 16 vCPUs (Intel Xeon), summing to 59 min.", "r²SCAN+rVV10 single point, 55 runs (64 atoms): from 39 s to 2.9 min (both of those: 5 k-points, spin-polarised) on 16 vCPUs (Intel Xeon), summing to 73 min.", "r²SCAN+rVV10 single point, 2 runs (8 atoms): 16 s (40 k-points) and 34 s (96 k-points) on 4 vCPUs (Intel Xeon).", "Together these used 36 vCPU-hours.", "Its runs, timed or not, include those on the perfect crystal."]}}